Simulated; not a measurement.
{"formula": "RuAl2", "space_group": "Fddd", "property": "doping limits", "method": {"name": "r²SCAN supercells of the charged native defects, at one k-point, corrected for their size, and set against HSE06's band edges", "program": "VASP 6.6.1, with our DFT code for the band edges and the permittivity, and pydefect 0.10.1 for the correction", "known_error": "Where two crystals' limits differed by 0.75 eV or more, the one with the lower value had reached the higher measured carrier density in 26 of 26 p-type pairs, mostly against three oxides, and 36 of 47 n-type ones, and in wide gaps the limits can be too hopeful by 0.7 eV or more."}, "notes": ["The limits are from vacancies of Ru and Al; interstitial Ru and Al; the antisites Ru on Al and Al on Ru. Net charges are in brackets, with any spin. The elements' usual charges are no guide here, so each is taken with its electrons paired at growing charges of both signs, up to one that is too great for it, and beyond 4 only as far as its ions' full charges lead. Unpaired electrons are tried where one of those states has a level for them. A listed state needn't be the defect's stable one anywhere in the gap, and at a high charge may include carriers that the host traps beside it. A defect that rebuilds its bonds in a way that wasn't calculated may cost less, which would make a limit too hopeful. The supercell has 72 atoms, and its images lie 9.9 Å apart. There, at one mean-value k-point, away from Γ, VASP relaxed 71 defect structures with PBEsol, and then, with r²SCAN, each defect's best at each charge that it held. A relaxation stops, often at its first step in the second functional, once it is predicted to gain under 4 meV more in the first or 8 meV in the second, and that gain is counted. One that runs out of steps may have up to 50 meV left. The size correction (after Kumagai and Oba) uses a static permittivity of 31 to 59 by axis.", "A limit is the Fermi level at which the first of these native defects costs nothing, and says nothing of whether a dopant dissolves or is shallow.", "The remaining notes are on the crystal's structure and ground state.", "In an intermetallic compound, boride, carbide or silicide of a transition metal, the gap in r²SCAN can be too wide as well as too narrow."], "structure": {"origin_choice": 2, "cell": {"a": 4.707, "b": 7.979, "c": 8.783}, "sites": [["Ru", "8a", 0.125, 0.125, 0.125], ["Al", "16f", 0.125, 0.454, 0.125]], "relaxed_in": "r²SCAN", "starting_structure": "a calculated one from the Materials Project"}, "values": {"host_band_gap_eV": 0.59, "p_type_limit_above_valence_band_eV": -1.25, "n_type_limit_below_conduction_band_eV": -0.29, "growth_for_these_limits": "the best for each doping"}, "ground_state": {"method": "r²SCAN", "program": "our DFT code", "energy_above_hull_meV_per_atom": 0, "magnetic_order": "none"}, "notes_on_the_results": {"notes": ["Aligned by the mean electrostatic potential, HSE06's valence-band top lies 0.25 eV below r²SCAN's, and its conduction-band bottom 0.16 eV above r²SCAN's, whose gap is 0.18 eV with the supercell's settings. The chemical potentials are bounded by the crystal's competing phases, calculated in our DFT code with r²SCAN at 0 K. Any lower form of its own formula is ignored.", "p-type limit: −1.25 eV, counted from the valence-band top into the gap, and so inside the band. Only with the Fermi level there would Al on Ru (4+, spin 1/2) cost nothing. This is in the growth that favours p-type doping most, with chemical potentials, counted from the elements at 0 K, of −0.75 eV for Ru and −0.78 eV for Al, in equilibrium with solid Ru₂Al₃ from the Materials Project.", "In that growth, with the Fermi level at the valence-band top, the formation energies, in the order in which the donors would pin it, are 4.99 eV for Al on Ru (4+, spin 1/2), 4.34 eV for Al on Ru (3+), 3.24 eV for the Ru vacancy (2+), 4.32 eV for Al on Ru (2+, spin 1/2), 6.94 eV for interstitial Al (3+), 10.54 eV for interstitial Ru (4+), 3.08 eV for Ru on Al (+), 3.25 eV for the Ru vacancy (+, spin 1/2), 7.18 eV for interstitial Ru (2+), 4.35 eV for Al on Ru (+, spin 1), 7.05 eV for interstitial Ru (+, spin 1/2) and 7.33 eV for interstitial Al (+). Where a defect costs more at a greater charge, by these energies it never takes that charge with the Fermi level in the gap. Al on Ru (4+, spin 1/2) has 10 Al at 2.68 to 2.86 Å and 4 Ru at 3.07 to 3.13 Å, where Ru had 10 Al at 2.57 to 2.72 Å and 4 Ru at 3.19 Å.", "n-type limit: −0.29 eV, counted from the conduction-band bottom into the gap, and so inside the band. Only with the Fermi level there would the Al vacancy (3−) cost nothing. By HSE06's edges that is too near the edge to tell whether n-type doping is hindered. This is in the growth that favours n-type doping most, with chemical potentials, counted from the elements at 0 K, of −2.12 eV for Ru and −0.09 eV for Al, in equilibrium with solid Ru₄Al₁₃.", "In that growth, with the Fermi level at the conduction-band bottom, the formation energies, in the order in which the acceptors would pin it, are 0.88 eV for the Al vacancy (3−), 3.94 eV for Ru on Al (4−, spin 1/2), 2.24 eV for the Ru vacancy (2−), 3.89 eV for Ru on Al (3−, spin 1), 4.12 eV for Ru on Al (2−, spin 3/2), 2.07 eV for the Ru vacancy (−, spin 1/2), 8.54 eV for interstitial Ru (4−), 8.43 eV for interstitial Ru (3−, spin 1/2), 8.45 eV for interstitial Ru (2−), 4.50 eV for Ru on Al (−), 7.62 eV for interstitial Al (−) and 8.62 eV for interstitial Ru (−, spin 1/2). Where a defect costs more at a greater charge, by these energies it never takes that charge with the Fermi level in the gap. Around the Al vacancy (3−), its 5 nearest Ru (at first 2.57 to 2.72 Å away) move about 0.1 Å outwards, and its 5 nearest Al (at first 2.60 to 2.73 Å away) move about 0.25 Å inwards.", "The Ru vacancy (4+), the Ru vacancy (3+), the Al vacancy (+), interstitial Ru (3+), Ru on Al (3+), Ru on Al (2+) and the Al vacancy (−) are left out, since each doesn't hold that charge here, and takes electrons from the valence band or from distant atoms. The Ru vacancy (4−), the Ru vacancy (3−), interstitial Al (3−), interstitial Al (2−) and Al on Ru (−) are left out, since each doesn't hold that charge here, and gives electrons to the conduction band or to distant atoms. Whether a defect holds a charge was tested only in PBEsol or r²SCAN, so a state that is left out might be held with the Fermi level between r²SCAN's band edge and HSE06's. Both limits lie beyond r²SCAN's own band edges, so such a state could pin the Fermi level sooner. A hole or an electron in a wide orbital that is made of a band's own states is taken to move with that band's edge from r²SCAN to HSE06. The formation energies above include that change, which is 0.50 eV for interstitial Ru (4+), 0.25 eV for Al on Ru (4+, spin 1/2), 0.31 eV for the Ru vacancy (2−), 0.16 eV for the Ru vacancy (−, spin 1/2) and 0.31 eV for interstitial Al (−). Far inside a band, a charge state that wasn't calculated can form first. So may one that the defect doesn't hold at the band's edge. Such a limit can therefore be too hopeful, by up to about 1 eV."]}, "run_times": {"this_property": ["Our DFT code, r²SCAN single point (6 atoms, 5×5×5 k-mesh): 5 s on 4 vCPUs (AMD EPYC).", "Our DFT code, HSE06 single point with band energies (6 atoms, 180 k-points, bands at 7 k-points): 73 s on 16 vCPUs (AMD EPYC).", "Our DFT code, r²SCAN single point with band energies (6 atoms, 256 k-points, bands at 4 k-points): 7 s on 4 vCPUs (AMD EPYC).", "Our DFT code, r²SCAN DFPT Γ-point phonons, permittivity and Born charges with their ground state (6 atoms, 256 k-points, further k-points of its own for the field's response): 17 s on 16 vCPUs (AMD EPYC).", "pydefect, finite-size charge corrections, 103 runs: 2 to 3 s each on 4 vCPUs, summing to 4.5 min.", "Its runs, timed or not, include those on the perfect crystal, and any on an element, but not those behind its hull of competing phases."]}}